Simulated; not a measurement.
{"formula": "Lu2NBr3", "space_group": "C2/m", "property": "relaxed structure and formation energy", "method": {"name": "r²SCAN+rVV10", "program": "dft", "known_error": "On layered crystals in our tests, it missed measured formation enthalpies by 0.08 eV per atom and volumes by 1.9% on average. Its competing phases and elements may have used any of our builds. Put on one zero, their energies agreed within 0.13 meV per atom in nine of ten, but about one magnetic run in fifty ended in another state."}, "notes": ["The hull is built from a list of measured and predicted phases of these elements, in the same method. Most of those were relaxed by a learned potential and then loosely by DFT, which in a few left the potential's cell as it was.", "A label such as Lu1 counts that element's sites, in the structure's order.", "The formation energy is relative to hcp Lu (ferromagnetic in r²SCAN+rVV10, unlike the real metal; the moments lower that metal by about 25 meV per Lu atom), N₂ molecules and solid Br₂.", "The gap of a halide in r²SCAN+rVV10 is typically 25 to 35% too narrow, by our tests."], "structure": {"cell": {"a": 16.937, "b": 3.746, "c": 10.963, "beta": 122.76}, "sites": [["Lu", "4i", 0.0779, 0, 0.4576], ["Lu", "4i", 0.366, 0, 0.2148], ["N", "4i", 0.0746, 0, 0.6544], ["Br", "4i", 0.1649, 0, 0.015], ["Br", "4i", 0.2781, 0, 0.3838], ["Br", "4i", 0.454, 0, 0.7577]], "relaxed_in": "r²SCAN+rVV10", "before_relaxation": {"source": "a calculated one from the Alexandria database", "space_group": "C2/m", "cell": {"a": 19.034, "b": 3.776, "c": 11.843, "beta": 127.75}, "sites": [["Lu", "4i", 0.0695, 0, 0.4641], ["Lu", "4i", 0.3654, 0, 0.2168], ["N", "4i", 0.0751, 0, 0.6542], ["Br", "4i", 0.1733, 0, 0.0098], ["Br", "4i", 0.2914, 0, 0.3799], ["Br", "4i", 0.4687, 0, 0.7467]]}}, "values": {"formation_energy_eV_per_atom": -2.047, "energy_above_hull_meV_per_atom": 46, "cohesive_energy_eV_per_atom": 5.12, "band_gap_eV": 2.11, "gap_is_direct": false, "least_direct_gap_eV": 2.56, "density_g_per_cm3": 6.85, "volume_Å3_per_atom": 24.37, "magnetic_order": "none", "dimensions_of_bonding": 2, "is_polar": false, "nearest_neighbours_Å": {"Lu–N": 2.18, "Lu–Br": 2.81}, "neighbours": {"Lu1": "2 N at 2.18 and 2.19 Å (84° apart) and 4 Br (2 at 2.81 and 2 at 2.83 Å) [LuN₂Br₄ trigonal prism]", "Lu2": "2 N at 2.24 Å (114° apart) and 5 Br at 2.89 to 2.95 Å", "N": "4 Lu (1 at 2.18, 1 at 2.19 and 2 at 2.24 Å)", "Br1": "3 Lu (1 at 2.89 and 2 at 2.95 Å)", "Br2": "3 Lu (2 at 2.81 and 1 at 2.94 Å)", "Br3": "3 Lu (2 at 2.83 and 1 at 2.90 Å)"}, "shortest_distances_of_other_pairs_Å": {"Lu–Lu": 3.24}, "lowest_mixture_of_other_formulas": [{"formula": "LuBr3", "space_group": "C2/m", "share_of_atoms": 0.667, "formation_energy_eV_per_atom": -2.062, "structure_is_by_analogy": true}, {"formula": "LuN", "space_group": "Fm-3m", "share_of_atoms": 0.333, "formation_energy_eV_per_atom": -2.157, "structure_is_from": "the Materials Project"}], "energy_above_that_mixture_meV_per_atom": 46}, "notes_on_the_results": {"notes": ["DFT reaches this structure both by itself and after a learned potential has taken the relaxation's first steps. No distortion of lower symmetry was looked for, except any that an order of spins or orbitals brings, so the crystal may be unstable against one.", "Through its 2 N and 4 Br, Lu1 shares edges with 7 Lu. Through its 2 N and 5 Br, Lu2 shares edges with 8 Lu.", "The strongest bonds, judged by their lengths, form layers, and the shortest contact between those is Br–Br at 3.68 Å.", "Another structure of this formula, one built by analogy with a form of Gd₂NBr₃, in space group P-1, lies 1 meV per atom above the crystal, which counts as a tie, and its volume is about 3% larger.", "No moments survive from a start with parallel spins.", "The band gap is indirect, from the zone-boundary point k = (0.5, 0.5, 0) to the zone-boundary point k = (1, 0, 0). The least direct gap lies at a point near k = (0.81, 0, −0.15). Here k is in the reciprocal axes of the conventional cell."]}, "run_times": {"relaxation_and_ground_state": ["The learned potential PET-MAD, first guess at the structure, which DFT may not use (12 atoms): 22 s on 4 vCPUs (AMD EPYC).", "r²SCAN+rVV10 single point, 2 runs (12 atoms, spin-polarised): 33 s (36 k-points) and 33 s (24 k-points) on 4 vCPUs (Intel Xeon).", "r²SCAN+rVV10 relaxation, 4 runs (12 atoms): from 8 s (36 k-points, 7 steps) to 19 s (144 k-points, 2 steps) on 16 vCPUs, summing to 45 s.", "r²SCAN+rVV10 single point with band energies, 2 runs (12 atoms, 36 k-points): 10 s (bands at 32 k-points) and 14 s (bands at 61 k-points) on 16 vCPUs (Intel Xeon).", "r²SCAN+rVV10 single point with band energies (12 atoms, 36 k-points, bands at 11 k-points): 26 s on 4 vCPUs (Intel Xeon).", "Together these used 26 vCPU-minutes."]}}